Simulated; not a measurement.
{"subject": "Diffusion of C as an interstitial along the coincidence interface of B20 CoSi(001) with Ru(0001)", "series": ["Interstitials diffusing along the coincidence interface of B20 CoSi(001) with Ru(0001), in which the moving element changes", "Diffusion of C as an interstitial along interfaces of CoSi (B20), in which the liner or cap changes"], "method": "Plane-wave PAW r²SCAN, at a cutoff of 510 eV, with no spin–orbit coupling, zero-point energy, tunnelling or entropy. The periodic cell has 180 sites and one defect, 9.8 Å from its images. Its size is fixed, as are the atoms at its second interface, 13.6 Å away through the CoSi and 8.4 Å on the other side. The perfect crystal's cell has 128 sites, and meshes that are about as dense. A learned potential proposed the defect's forms and the hops between them, some of several atoms at once, from 4.5 Å into the CoSi, where heights are negative, to 1.0 Å beyond the interface. The guest wasn't tried on the sites of the Ru or inside that, where it may lie lower. An optimiser of ours then relaxed on r²SCAN's forces the forms that might be lowest, and the forms and saddles of the lowest routes, aiming at 0.03 eV/Å, on 4 k-points and with a Gaussian smearing of 0.25 eV. Those runs had no spin. Hops in which atoms pass from site to site in a ring round the cell, or that take an antisite about half its width from the rest of the defect, were left out. Each relaxed hop was traced from end to end, in steps that move no atom by more than about 1 Å, so a short one may have no points but its ends and its top. No frequencies were calculated. Each energy is a single point on 26 k-points, with a search for lower electronic states, extrapolated from a smearing of 0.15 eV. There the program solves a few k-points and interpolates to the rest, and the search's trials take a coarser mesh. The other methods are such single points on r²SCAN's deciding structures, on 26 k-points, scaled to their own volume of CoSi: PBEsol (390 eV, lengths × 1.0007) and RPBE (390 eV, lengths × 1.0174). Lengths, charges and moments are r²SCAN's. A route is a chain of hops that carries C on without end, at least partly along the named direction, and its migration barrier is its highest point over that defect's lowest form. Each migration barrier counts from the lowest state in its own cell, so where the interface binds the mover it can have a higher one than the crystal and still carry more.", "known_errors": "In random cases without a gap, a second search, twice as hard and on another potential, changed the easiest direction's value by 0.03 eV on average (2% of the mean value), and by over 0.1 eV in 4 of 32, and the other direction's by 0.02 eV on average (1% of the mean value), and by over 0.1 eV in 3 of 32. In tests, mostly of metals' grain boundaries, a new search in a cell of about twice the area changed the easiest direction's value by 0.15 eV on average (8% of the mean value), and by over 0.1 eV in 7 of 12, and the other direction's by 0.13 eV on average (6% of the mean value), and by over 0.1 eV in 3 of 11. One ordered boundary or interface at 0 K isn't a real one, which is more disordered and has many routes.", "lab_check": "This sort missed its lab check, of activation energies along wires' interfaces. Differences between liners or caps were off by 0.39 eV, or 128% of their measured size. Real liners and caps are often amorphous, and ours are crystals.", "clean_interface": {"method": "r²SCAN", "surface_cells_of_wire_and_partner": [5, 15], "angle_between_their_shortest_lattice_vectors_deg": 11.6, "wire_strain_percent": 0, "partner_principal_strains_percent": [2.5, -1.4], "wire_thickness_A": 13.6, "partner_thickness_A": 8.5, "wire_atoms_in_a_full_layer": 20, "wire_atoms_added_at_the_interface": 0, "wires_outer_layers": [{"atoms": 20, "spacing_from_the_partners_first_layer_A": 2.33}], "pairs_across_the_interface": {"Co-Ru": {"shortest_A": 2.32, "within_3.26_A": {"pairs_per_nm2": 27.1, "mean_A": 2.82}}, "Si-Ru": {"shortest_A": 2.28, "within_3.08_A": {"pairs_per_nm2": 25.0, "mean_A": 2.67}}}, "work_of_separation_J_m2": 3.57, "work_of_parting_one_layer_within_the_wire_J_m2": 3.4, "doubts": ["Some of these results are doubtful; see the notes after them."], "found_by": "learned potentials' searches over translations and the number of the wire's formula units, with the lowest forms relaxed in r²SCAN. The orientation and termination were chosen, and the interface was kept sharp.", "notes_on_the_results": {"doubts": ["It has an electronic state 0.23 eV a cell below the one in which it was relaxed."]}}, "doubts": ["Some of these results are doubtful; see the notes after them."], "in_the_perfect_crystal": [{"defect": "C as an interstitial", "searched": {"PET-MAD": {"starts": 27, "forms": 2, "paths": 31}, "r²SCAN": {"forms": 2, "paths": 2, "further_tops_looked_at": 1}}, "forms": [{"form": "A", "C": {"neighbours_A": {"Si": [1.73, 1.77], "Co": [1.81, 1.95, 2.01]}, "next_atom_beyond_those_A": 2.66, "Voronoi_volume_A3": 7.6, "Bader_charge_e": -2.06}, "over_the_lowest_form_eV": {"r²SCAN": 0.0}}, {"form": "B", "C": {"neighbours_A": {"Co": [1.85, 1.85, 1.85], "Si": [1.91, 1.92, 1.92]}, "next_atom_beyond_those_A": 2.76, "Voronoi_volume_A3": 6.7, "Bader_charge_e": -2.16}, "over_the_lowest_form_eV": {"r²SCAN": 0.07}}], "main_hops": [{"hop": 1, "between_forms": ["B", "A"], "atoms_that_move_A": [["C", 1.52]], "C_at_the_top": {"neighbours_A": {"Si": [1.79, 1.81, 2.07], "Co": [1.92, 2.12, 2.12]}, "next_atom_beyond_those_A": 2.31, "Voronoi_volume_A3": 7.1, "Bader_charge_e": -2.27}, "top_over_its_two_ends_eV": {"r²SCAN": [0.42, 0.49]}, "top_over_the_lowest_form_eV": {"r²SCAN": 0.49}}, {"hop": 2, "between_forms": ["A", "B"], "atoms_that_move_A": [["C", 1.75]], "C_at_the_top": {"neighbours_A": {"Co": [1.74, 1.77], "Si": [1.77]}, "next_atom_beyond_those_A": 2.07, "Voronoi_volume_A3": 7.8, "Bader_charge_e": -1.63}, "top_over_its_two_ends_eV": {"r²SCAN": [0.61, 0.54]}, "top_over_the_lowest_form_eV": {"r²SCAN": 0.61}}], "lowest_route_in_any_direction": {"hops_in_a_repeat": 8, "repeat_A": 4.38, "highest_hop": 2, "migration_barrier_eV": {"r²SCAN": 0.61, "PBEsol": 0.6, "RPBE": 0.5}}}], "at_the_interface": [{"defect": "C as an interstitial", "searched": {"PET-MAD": {"starts": 224, "forms": 62, "paths": 350}, "r²SCAN": {"forms": 16, "paths": 12, "further_tops_looked_at": 17}}, "forms": [{"form": "A", "C": {"height_A": -0.18, "neighbours_A": {"Ru": [1.97, 2.05, 2.06], "Co": [1.99, 2.07], "Si": [1.99]}, "next_atom_beyond_those_A": 2.58, "Voronoi_volume_A3": 8.4, "Bader_charge_e": -1.27, "moment_muB": 0.0}, "over_the_lowest_form_eV": {"r²SCAN": 0.0}}, {"form": "B", "C": {"height_A": -0.12, "neighbours_A": {"Co": [1.91, 2.18], "Ru": [1.96, 2.03, 2.04], "Si": [2.34]}, "next_atom_beyond_those_A": 2.53, "Voronoi_volume_A3": 8.7, "Bader_charge_e": -0.9, "moment_muB": -0.0}, "over_the_lowest_form_eV": {"r²SCAN": 0.14}}, {"form": "C", "C": {"height_A": 0.17, "neighbours_A": {"Co": [1.82], "Ru": [1.93, 1.93, 1.94], "Si": [1.98]}, "next_atom_beyond_those_A": 2.52, "Voronoi_volume_A3": 8.5, "Bader_charge_e": -1.17, "moment_muB": -0.0}, "over_the_lowest_form_eV": {"r²SCAN": 0.36}}, {"form": "D", "C": {"height_A": 0.02, "neighbours_A": {"Ru": [1.91, 1.94, 2.02], "Co": [1.92], "Si": [1.98]}, "next_atom_beyond_those_A": 2.91, "Voronoi_volume_A3": 8.9, "Bader_charge_e": -1.1, "moment_muB": -0.0}, "over_the_lowest_form_eV": {"r²SCAN": 0.4}}, {"form": "E", "C": {"height_A": 1.43, "neighbours_A": {"Ru": [1.87, 1.88, 1.91, 2.01]}, "next_atom_beyond_those_A": 2.8, "Voronoi_volume_A3": 10.1, "Bader_charge_e": -0.67, "moment_muB": -0.0}, "over_the_lowest_form_eV": {"r²SCAN": 0.57}}, {"form": "F", "C": {"height_A": -0.2, "neighbours_A": {"Si": [1.9], "Co": [1.91, 1.99], "Ru": [1.94, 2.02, 2.2]}, "next_atom_beyond_those_A": 2.97, "Voronoi_volume_A3": 8.4, "Bader_charge_e": -1.3, "moment_muB": -0.0}, "over_the_lowest_form_eV": {"r²SCAN": 0.65}}], "main_hops": [{"hop": 1, "between_forms": ["C", "E"], "atoms_that_move_A": [["C", 2.98]], "C_at_the_top": {"height_A": 1.56, "neighbours_A": {"Ru": [1.87, 1.87, 1.91]}, "next_atom_beyond_those_A": 2.42, "Voronoi_volume_A3": 9.8, "Bader_charge_e": -0.7, "moment_muB": 0.0}, "top_over_its_two_ends_eV": {"r²SCAN": [0.66, 0.46]}, "top_over_the_lowest_form_eV": {"r²SCAN": 1.02}}, {"hop": 2, "between_forms": ["D", "E"], "atoms_that_move_A": [["C", 3.09]], "C_at_the_top": {"height_A": 0.74, "neighbours_A": {"Ru": [1.86, 1.86, 1.87]}, "next_atom_beyond_those_A": 2.31, "Voronoi_volume_A3": 10.0, "Bader_charge_e": -0.68, "moment_muB": 0.0}, "top_over_its_two_ends_eV": {"r²SCAN": [0.68, 0.52]}, "top_over_the_lowest_form_eV": {"r²SCAN": 1.08}}, {"hop": 3, "between_forms": ["F", "C"], "atoms_that_move_A": [["C", 1.52]], "C_at_the_top": {"height_A": 0.05, "neighbours_A": {"Co": [1.83], "Si": [1.86], "Ru": [1.86, 1.93]}, "next_atom_beyond_those_A": 2.35, "Voronoi_volume_A3": 8.6, "Bader_charge_e": -1.3, "moment_muB": 0.0}, "top_over_its_two_ends_eV": {"r²SCAN": [0.46, 0.75]}, "top_over_the_lowest_form_eV": {"r²SCAN": 1.11}}, {"hop": 4, "between_forms": ["D", "B"], "atoms_that_move_A": [["C", 2.9]], "C_at_the_top": {"height_A": -0.42, "neighbours_A": {"Si": [1.9, 2.09], "Ru": [1.94, 2.12], "Co": [1.99, 2.1]}, "next_atom_beyond_those_A": 2.6, "Voronoi_volume_A3": 8.5, "Bader_charge_e": -1.55, "moment_muB": 0.0}, "top_over_its_two_ends_eV": {"r²SCAN": [0.93, 1.19]}, "top_over_the_lowest_form_eV": {"r²SCAN": 1.33}}], "lowest_route_along_[100]": {"hops_in_a_repeat": 5, "repeat_A": {"[100]": 4.38, "[010]": 8.76}, "highest_hop": 4, "migration_barrier_eV": {"r²SCAN": 1.33, "PBEsol": 1.31, "RPBE": 1.22}}, "lowest_route_along_[010]": {"hops_in_a_repeat": 5, "repeat_A": {"[100]": 4.38, "[010]": 8.76}, "highest_hop": 4, "migration_barrier_eV": {"r²SCAN": 1.33, "PBEsol": 1.31, "RPBE": 1.22}}}], "result": {"in the perfect crystal": {"migration_barrier_eV": {"r²SCAN": 0.61, "PBEsol": 0.6, "RPBE": 0.5}}, "along [100]": {"migration_barrier_eV": {"r²SCAN": 1.33, "PBEsol": 1.31, "RPBE": 1.22}}, "along [010]": {"migration_barrier_eV": {"r²SCAN": 1.33, "PBEsol": 1.31, "RPBE": 1.22}}, "segregation_energy_eV_negative_if_bound": {"r²SCAN": -3.33, "PBEsol": -3.33, "RPBE": -3.06}, "easiest_top_over_the_lowest_state_in_the_perfect_crystal_eV": {"r²SCAN": -2.0, "PBEsol": -2.02, "RPBE": -1.85}, "easiest_direction_less_the_perfect_crystal_eV": {"r²SCAN": 0.72, "PBEsol": 0.72, "RPBE": 0.72}, "agreement": "The methods agree on the sign. In r²SCAN, PBEsol and RPBE the migration barrier is higher along the interface. They span 0.00 eV, or 0% of the largest.", "with_the_segregation_energy_counted": {"about": "That difference plus the segregation energy is the change in the activation energy of the flux that this defect carries, while it's dilute and in equilibrium with the perfect crystal. A strongly bound one soon fills its sites, and then gains less. Another defect may carry more.", "easiest_direction_less_the_perfect_crystal_eV": {"r²SCAN": -2.61, "PBEsol": -2.62, "RPBE": -2.35}, "agreement": "The methods agree on the sign. In r²SCAN, PBEsol and RPBE that flux has a lower activation energy along the interface. They span 0.27 eV, or 10% of the largest."}, "log10_rates": {"about": "The common logarithm of (kT/h) exp(−E/kT), per second, with that migration barrier as E. The prefactor is assumed, and entropies and correlation are left out, so it may be off by a few powers of ten. It's for a defect that is already there.", "at_100_C": {"easiest direction": {"r²SCAN": -5.1, "PBEsol": -4.8, "RPBE": -3.6, "spread": 1.5}, "perfect crystal": {"r²SCAN": 4.7, "PBEsol": 4.8, "RPBE": 6.1, "spread": 1.4}}, "at_400_C": {"easiest direction": {"r²SCAN": 3.2, "PBEsol": 3.3, "RPBE": 4.0, "spread": 0.8}, "perfect crystal": {"r²SCAN": 8.6, "PBEsol": 8.7, "RPBE": 9.4, "spread": 0.8}}}}, "structures": {"of": "C as an interstitial, at the interface, relaxed in r²SCAN", "cell_A": [[8.7644, 4.3822, 0.0], [-4.3822, 8.7644, 0.0], [-0.4454, -0.5317, 22.0139]], "interface_at_z_A": 11.01, "symbols": "Co Co Co Co Co Si Si Si Si Si Si Si Si Si Si Co Co Co Co Co Ru Ru Ru Ru Ru Ru Ru Ru Ru Ru Ru Ru Ru Ru Ru Co Co Co Co Co Si Si Si Si Si Si Si Si Si Si Co Co Co Co Co Co Co Co Co Co Si Si Si Si Si Si Si Si Si Si Co Co Co Co Co Co Co Co Co Co Si Si Si Si Si Si Si Si Si Si Co Co Co Co Co Co Co Co Co Co Si Si Si Si Si Si Si Si Si Si Co Co Co Co Co Co Co Co Co Co Si Si Si Si Si Si Si Si Si Si Co Co Co Co Co Ru Ru Ru Ru Ru Ru Ru Ru Ru Ru Ru Ru Ru Ru Ru Ru Ru Ru Ru Ru Ru Ru Ru Ru Ru Ru Ru Ru Ru Ru Ru Ru Ru Ru Ru Ru Ru Ru Ru Ru Ru Ru Ru Ru Ru C", "lowest_form_A": [[6.68, 3.73, 20.37], [-2.05, 3.7, 20.4], [-2.19, 8.23, 20.38], [2.37, 3.61, 20.38], [2.26, 7.99, 20.34], [1.44, 10.27, 20.3], [5.73, 5.97, 20.32], [-2.85, 5.91, 20.28], [1.26, 1.53, 20.46], [1.52, 5.78, 20.31], [-4.34, 8.02, 21.06], [0.1, 3.7, 20.8], [0.05, 8.06, 20.76], [4.5, 3.64, 21.02], [4.45, 8.05, 20.83], [3.6, 10.25, 21.07], [-0.85, 1.54, 21.2], [-0.76, 5.94, 21.11], [-0.76, 10.26, 21.16], [3.6, 5.9, 21.25], [-1.22, 5.1, 18.37], [-0.61, 2.47, 18.49], [-0.08, -0.17, 18.57], [4.85, 10.35, 18.24], [5.46, 7.74, 18.3], [6.15, 5.04, 18.24], [2.33, 11.25, 18.25], [2.97, 8.65, 18.24], [3.49, 5.97, 18.56], [4.05, 3.34, 18.37], [0.22, 9.46, 18.44], [0.81, 6.86, 18.33], [1.38, 4.23, 18.26], [2.07, 1.66, 18.34], [-1.7, 7.62, 18.25], [1.83, 9.84, 0.39], [6.2, 5.49, 0.45], [-2.57, 5.5, 0.4], [1.8, 1.12, 0.5], [1.82, 5.45, 0.42], [2.71, 12.09, 0.47], [7.07, 7.75, 0.5], [-1.67, 7.74, 0.46], [2.72, 3.32, 0.51], [2.69, 7.7, 0.49], [4.07, 9.91, 1.23], [-0.33, 1.16, 1.29], [-0.31, 5.53, 1.23], [-0.3, 9.9, 1.26], [4.08, 5.52, 1.31], [-3.83, 7.67, 1.33], [0.57, 3.3, 1.37], [0.57, 7.66, 1.34], [4.96, 3.28, 1.34], [4.96, 7.68, 1.36], [7.14, 4.21, 2.61], [-1.62, 4.24, 2.61], [-1.62, 8.6, 2.61], [2.76, 4.22, 2.62], [2.76, 8.61, 2.6], [1.89, 10.74, 2.65], [6.27, 6.37, 2.67], [-2.49, 6.37, 2.64], [1.89, 1.99, 2.68], [1.88, 6.36, 2.66], [-3.86, 8.56, 3.46], [0.52, 4.18, 3.48], [0.53, 8.56, 3.46], [4.91, 4.17, 3.48], [4.9, 8.57, 3.47], [4.03, 10.8, 3.51], [-0.36, 2.04, 3.53], [-0.35, 6.42, 3.51], [4.04, 2.04, 3.52], [4.03, 6.42, 3.53], [1.85, 9.89, 4.8], [6.23, 5.5, 4.81], [-2.53, 5.51, 4.79], [1.85, 1.12, 4.8], [1.85, 5.51, 4.8], [2.72, 12.13, 4.85], [-1.66, 3.36, 4.85], [-1.65, 7.75, 4.84], [2.73, 3.36, 4.86], [2.72, 7.75, 4.85], [4.1, 9.95, 5.65], [-0.29, 1.18, 5.67], [-0.29, 5.57, 5.65], [-0.28, 9.95, 5.66], [4.09, 5.56, 5.67], [-3.8, 7.71, 5.7], [0.58, 3.32, 5.72], [0.6, 7.7, 5.7], [4.97, 3.32, 5.73], [4.96, 7.69, 5.71], [7.17, 4.26, 6.99], [-1.59, 4.24, 6.96], [-1.58, 8.64, 6.96], [2.79, 4.25, 7.0], [2.79, 8.64, 6.98], [1.91, 10.78, 7.06], [6.3, 6.39, 7.07], [-2.46, 6.41, 7.01], [1.92, 2.01, 7.06], [1.92, 6.4, 7.07], [-3.8, 8.61, 7.82], [0.55, 4.24, 7.83], [0.58, 8.59, 7.83], [4.92, 4.2, 7.88], [4.92, 8.58, 7.83], [4.05, 10.83, 7.87], [-0.3, 2.06, 7.9], [-0.34, 6.46, 7.85], [4.05, 2.03, 7.9], [4.06, 6.44, 7.9], [1.96, 9.91, 9.2], [6.29, 5.49, 9.24], [-2.49, 5.51, 9.08], [1.94, 1.1, 9.21], [1.89, 5.51, 9.19], [2.85, 12.21, 9.3], [-1.62, 3.36, 9.28], [-1.57, 7.72, 9.45], [2.71, 3.34, 9.38], [2.83, 7.78, 9.4], [4.22, 9.93, 10.03], [-0.15, 1.18, 10.06], [-0.43, 5.55, 9.96], [-0.24, 9.74, 9.99], [4.09, 5.56, 10.02], [-3.71, 7.72, 9.9], [0.54, 3.46, 10.01], [0.68, 7.64, 9.93], [4.9, 3.24, 9.97], [5.05, 7.7, 9.99], [-2.33, 6.23, 11.83], [-1.71, 3.57, 11.85], [7.57, 5.36, 12.11], [3.81, 11.48, 11.96], [4.43, 8.79, 12.11], [5.08, 6.21, 12.09], [5.59, 3.63, 12.21], [1.75, 9.6, 11.95], [2.38, 7.06, 11.93], [2.98, 4.36, 11.73], [3.46, 1.84, 12.04], [-0.3, 7.96, 12.08], [0.43, 5.3, 12.06], [0.92, 2.62, 12.15], [-2.9, 8.83, 12.0], [-1.23, 5.04, 14.05], [-0.65, 2.45, 14.13], [-0.04, -0.19, 14.12], [4.91, 10.35, 14.08], [5.55, 7.68, 14.17], [6.1, 5.08, 14.27], [2.3, 11.16, 14.17], [2.86, 8.53, 14.08], [3.44, 5.92, 14.11], [4.0, 3.32, 14.15], [0.22, 9.46, 14.09], [0.84, 6.82, 14.11], [1.46, 4.16, 14.16], [2.02, 1.53, 14.23], [-1.84, 7.67, 14.1], [-2.27, 6.19, 16.19], [-1.68, 3.6, 16.27], [7.74, 5.37, 16.29], [3.85, 11.53, 16.2], [4.44, 8.86, 16.18], [4.97, 6.25, 16.26], [5.58, 3.57, 16.23], [1.79, 9.69, 16.22], [2.4, 7.08, 16.26], [3.0, 4.5, 16.27], [3.6, 1.84, 16.26], [-0.24, 7.99, 16.18], [0.32, 5.37, 16.2], [0.9, 2.72, 16.27], [-2.86, 8.82, 16.28], [2.11, 11.18, 10.83]], "top_of_the_easiest_route_A": [[6.68, 3.73, 20.37], [-2.05, 3.7, 20.4], [-2.19, 8.23, 20.38], [2.37, 3.61, 20.38], [2.26, 7.99, 20.34], [1.44, 10.27, 20.3], [5.73, 5.97, 20.32], [-2.85, 5.91, 20.28], [1.26, 1.53, 20.46], [1.52, 5.78, 20.31], [-4.34, 8.02, 21.06], [0.1, 3.7, 20.8], [0.05, 8.06, 20.76], [4.5, 3.64, 21.02], [4.45, 8.05, 20.83], [3.6, 10.25, 21.07], [-0.85, 1.54, 21.2], [-0.76, 5.94, 21.11], [-0.76, 10.26, 21.16], [3.6, 5.9, 21.25], [-1.22, 5.1, 18.37], [-0.61, 2.47, 18.49], [-0.08, -0.17, 18.57], [4.85, 10.35, 18.24], [5.46, 7.74, 18.3], [6.15, 5.04, 18.24], [2.33, 11.25, 18.25], [2.97, 8.65, 18.24], [3.49, 5.97, 18.56], [4.05, 3.34, 18.37], [0.22, 9.46, 18.44], [0.81, 6.86, 18.33], [1.38, 4.23, 18.26], [2.07, 1.66, 18.34], [-1.7, 7.62, 18.25], [1.83, 9.84, 0.39], [6.2, 5.49, 0.44], [-2.57, 5.5, 0.39], [1.81, 1.11, 0.49], [1.83, 5.44, 0.41], [2.71, 12.09, 0.46], [7.07, 7.74, 0.5], [-1.67, 7.73, 0.45], [2.72, 3.31, 0.5], [2.69, 7.7, 0.49], [4.08, 9.9, 1.23], [-0.33, 1.15, 1.29], [-0.31, 5.52, 1.23], [-0.29, 9.88, 1.25], [4.08, 5.52, 1.3], [-3.82, 7.66, 1.32], [0.57, 3.28, 1.36], [0.57, 7.65, 1.33], [4.97, 3.26, 1.34], [4.96, 7.67, 1.36], [7.14, 4.2, 2.61], [-1.62, 4.22, 2.61], [-1.61, 8.59, 2.6], [2.77, 4.2, 2.62], [2.76, 8.59, 2.6], [1.9, 10.72, 2.64], [6.27, 6.35, 2.67], [-2.49, 6.35, 2.63], [1.9, 1.97, 2.67], [1.89, 6.34, 2.65], [-3.85, 8.54, 3.46], [0.53, 4.16, 3.47], [0.53, 8.54, 3.46], [4.92, 4.16, 3.48], [4.9, 8.55, 3.47], [4.04, 10.79, 3.51], [-0.35, 2.02, 3.52], [-0.35, 6.4, 3.5], [4.05, 2.02, 3.52], [4.04, 6.4, 3.53], [1.87, 9.87, 4.79], [6.24, 5.48, 4.8], [-2.53, 5.48, 4.78], [1.86, 1.1, 4.79], [1.87, 5.48, 4.79], [2.73, 12.11, 4.85], [-1.66, 3.34, 4.84], [-1.65, 7.72, 4.82], [2.74, 3.34, 4.85], [2.74, 7.73, 4.84], [4.1, 9.93, 5.65], [-0.28, 1.16, 5.66], [-0.27, 5.52, 5.62], [-0.26, 9.92, 5.65], [4.11, 5.53, 5.67], [-3.8, 7.69, 5.7], [0.6, 3.29, 5.69], [0.61, 7.68, 5.68], [4.97, 3.3, 5.72], [4.97, 7.67, 5.72], [7.18, 4.24, 6.98], [-1.59, 4.21, 6.96], [-1.58, 8.6, 6.94], [2.83, 4.21, 7.0], [2.82, 8.61, 6.97], [1.94, 10.78, 7.05], [6.3, 6.34, 7.09], [-2.48, 6.34, 6.98], [1.94, 1.99, 7.02], [1.95, 6.37, 7.05], [-3.84, 8.58, 7.83], [0.58, 4.19, 7.81], [0.59, 8.56, 7.79], [4.96, 4.15, 7.9], [4.92, 8.56, 7.85], [4.05, 10.86, 7.92], [-0.3, 2.04, 7.9], [-0.28, 6.36, 7.78], [4.06, 2.0, 7.91], [4.08, 6.4, 7.9], [1.98, 9.86, 9.13], [6.3, 5.41, 9.29], [-2.52, 5.5, 9.09], [1.9, 1.12, 9.15], [1.91, 5.46, 9.16], [2.8, 12.07, 9.72], [-1.64, 3.34, 9.27], [-1.55, 7.63, 9.03], [2.72, 3.32, 9.42], [2.85, 7.75, 9.39], [4.16, 9.95, 10.07], [-0.19, 1.21, 10.04], [-0.44, 5.52, 9.93], [-0.09, 9.75, 10.01], [4.1, 5.52, 10.03], [-3.58, 7.75, 9.96], [0.53, 3.44, 10.0], [0.71, 7.58, 9.86], [4.9, 3.18, 10.01], [5.04, 7.67, 10.01], [-2.32, 6.2, 11.92], [-1.71, 3.59, 11.84], [7.58, 5.34, 12.11], [3.82, 11.5, 12.02], [4.44, 8.81, 12.12], [5.08, 6.22, 12.1], [5.66, 3.64, 12.14], [1.83, 9.72, 11.89], [2.36, 7.1, 11.92], [2.96, 4.42, 11.78], [3.48, 1.88, 12.06], [-0.35, 8.04, 11.98], [0.43, 5.33, 12.04], [0.92, 2.66, 12.17], [-2.94, 8.88, 12.14], [-1.21, 5.06, 14.05], [-0.66, 2.46, 14.13], [-0.09, -0.18, 14.2], [4.92, 10.36, 14.11], [5.55, 7.69, 14.17], [6.09, 5.09, 14.26], [2.29, 11.17, 14.12], [2.83, 8.55, 14.07], [3.43, 5.94, 14.1], [4.03, 3.34, 14.11], [0.24, 9.46, 14.06], [0.84, 6.83, 14.11], [1.46, 4.18, 14.17], [2.02, 1.56, 14.25], [-1.83, 7.68, 14.13], [-2.27, 6.19, 16.21], [-1.68, 3.6, 16.27], [7.72, 5.38, 16.3], [3.84, 11.52, 16.21], [4.43, 8.86, 16.16], [4.97, 6.25, 16.26], [5.58, 3.57, 16.22], [1.79, 9.7, 16.22], [2.4, 7.1, 16.26], [3.0, 4.5, 16.27], [3.61, 1.85, 16.25], [-0.23, 8.0, 16.18], [0.31, 5.38, 16.21], [0.89, 2.73, 16.28], [-2.87, 8.82, 16.29], [-1.8, 8.69, 10.58]]}, "notes_on_the_results": {"doubts": ["For C as an interstitial, at the interface: in r²SCAN, the cell without the defect is magnetic, which may be an artefact.", "For C as an interstitial, at the interface: it probably lies lower just beyond the searched zone, so it may not stay at the interface.", "For C as an interstitial, at the interface: the final single point at its lowest form is magnetic, which lowers it by 0.21 eV in r²SCAN, and it wasn't relaxed in that state.", "For C as an interstitial, at the interface: the final single point at its highest point along [100] is magnetic, which lowers it by 0.20 eV in r²SCAN, and it wasn't relaxed in that state.", "For C as an interstitial, at the interface: the final single point at its highest point along [010] is magnetic, which lowers it by 0.20 eV in r²SCAN, and it wasn't relaxed in that state.", "r²SCAN gives CoSi moments here that are probably that functional's error, and which have moved its values at such interfaces by up to about 30%. So the other methods are the better guide."]}, "run_times": ["search for forms and paths on the learned potential PET-MAD (181 atoms): 5,460 s on 16 vCPUs (AMD EPYC).", "r²SCAN relaxations of forms, paths and saddles in the DFT code, 14 runs (181 atoms): 18 to 222 s each on one H100.", "force constants on the learned potential PET-MAD, from which DFT's optimiser starts, 12 runs (181 atoms): 54 to 346 s each on 8 vCPUs (AMD EPYC, Intel Xeon).", "search for forms and paths on the learned potential PET-MAD, 16 runs (129 to 181 atoms): 3 to 1,947 s each on 8 vCPUs (AMD EPYC, Intel Xeon).", "r²SCAN single point, with a search for lower electronic states, in the DFT code, 14 runs (129 to 181 atoms): 35 to 392 s each on one H100.", "PBEsol stresses of the perfect crystal, for its lattice, in the DFT code (8 atoms): 11 s on 16 vCPUs (AMD EPYC).", "PBEsol single point, with a search for lower electronic states, in the DFT code, 6 runs (129 to 181 atoms): 20 to 31 s each on one H100.", "RPBE stresses of the perfect crystal, for its lattice, in the DFT code (8 atoms): 11 s on 16 vCPUs (AMD EPYC).", "RPBE single point, with a search for lower electronic states, in the DFT code, 5 runs (129 to 181 atoms): 21 to 38 s each on one H100.", "r²SCAN single point, with a search for lower electronic states, in the DFT code, 2 runs (128 to 180 atoms): 32 to 240 s each on one H200.", "RPBE single point, with a search for lower electronic states, in the DFT code, 2 runs (128 to 180 atoms): 20 to 43 s each on one H200.", "r²SCAN relaxations of forms, paths and saddles in the DFT code, 6 runs (129 atoms): 107 to 2,274 s each on 8 vCPUs (AMD EPYC, Intel Xeon).", "PBEsol single point, with a search for lower electronic states, in the DFT code (128 atoms): 32 s on one H200."]}